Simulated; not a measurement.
{"formula": "Cu2O3", "space_group": "Fdd2", "property": "effective masses", "method": {"name": "r²SCAN without spin–orbit coupling or phonons, as the bare bands' conductivity masses, averaged over each edge's carriers at 300 K", "program": "The DFT code and BoltzTraP2 26.3.1"}, "notes": ["A carrier's mass is the harmonic mean over directions.", "The distance to the next band is the least at one k-point, among the states within 0.1 eV of the edge.", "Coordinates of k are in the reciprocal axes of the conventional cell."], "caution": "Some of these results are doubtful; see the notes after them.", "values": {"electron_mass_mₑ": 1.3, "electron_masses_by_direction_mₑ": {"along c": 1.0, "along a": 1.1, "along b": 2.4}, "electron_density_of_states_mass_mₑ": 3.2, "effective_density_of_conduction_states_at_300_K_per_cm3": 1.4e+20, "conduction_bottom_at": "near k = (1, 0.67, 0.22)", "distance_to_the_next_conduction_band_eV": 0.49, "hole_mass_mₑ": 9.1, "hole_masses_by_direction_mₑ": {"along c": 6.5, "along a": 9.6, "along b": 14}, "hole_density_of_states_mass_mₑ": 23, "effective_density_of_valence_states_at_300_K_per_cm3": 2.7e+21, "valence_top_at": "near k = (1, 0.67, 0.22)", "distance_to_the_next_valence_band_eV": 0.0}, "structure": {"cell": {"a": 9.577, "b": 11.875, "c": 3.446}, "sites": [["Cu", "16b", 0.1165, 0.2031, 0], ["O", "8a", 0, 0, 0.0763], ["O", "16b", 0.018, 0.3318, 0.1223]], "relaxed_in": "r²SCAN", "starting_structure": "a calculated one from the Alexandria database"}, "ground_state": {"method": "r²SCAN", "program": "dft", "energy_above_hull_meV_per_atom": 73, "magnetic_order": "none"}, "notes_on_the_results": {"notes": ["The gap of these bands, 0.42 eV, is well under HSE06's with spin–orbit coupling, 1.53, but HSE06 can overstate the gaps of such compounds, so either may be the nearer.", "The remaining notes are on the crystal's structure and ground state.", "In r²SCAN, a gap as narrow as this crystal's is often half the real one, or less."], "on_the_method": {"known_error": "We have no test on bands as narrow as its holes', whose masses depend strongly on the functional, and whose real carriers often hop as small polarons."}}, "run_times": {"this_property": ["r²SCAN single point with band energies, 2 runs (10 atoms, 324 k-points): 10 s (bands at 2 k-points) and 25 s (bands at 121 k-points) on 4 vCPUs (AMD EPYC).", "r²SCAN single point with band energies, 4 runs (10 atoms, 324 k-points): from 12 s (bands at 252 k-points) to 20 s (bands at 320 k-points) on 16 vCPUs (AMD EPYC), summing to 58 s.", "BoltzTraP2, band interpolation and Boltzmann transport (10 atoms, 6 bands, 625 irreducible k-points): 11 s on 4 vCPUs (AMD EPYC).", "Together these used 19 vCPU-minutes."]}}